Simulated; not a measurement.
{"formula": "Mn2Rh3Ir2", "space_group": "C2/m", "property": "plasma frequency and Fermi velocity", "method": {"name": "r²SCAN", "program": "The DFT code and BoltzTraP2 26.3.1", "known_error": "In our tests on 28 metals, its plasma frequencies missed the measured ones by 13% in the median and were mostly too high, most of all in the magnets Fe and FeSn, at 1.7 and 2.6 times the measured."}, "notes": ["BoltzTraP2 interpolated the bands from 6351 irreducible k-points. The sums over the Fermi surface are at 300 K, without spin–orbit coupling. The plasma frequency is Drude's, unscreened. All electrons are taken to have one mean free path λ, which isn't calculated. Correlations that make electrons heavier are left out.", "These are the figures of the magnetic order that is given, and can change much with that order.", "The remaining notes are on the crystal's structure and ground state.", "r²SCAN can give a metal moments that are too large, or that the real one lacks, and can choose the wrong order."], "structure": {"cell": {"a": 8.542, "b": 3.77, "c": 6.061, "beta": 98.11}, "sites": [["Mn", "4i", 0.4303, 0, 0.2814], ["Rh", "2a", 0, 0, 0], ["Rh", "4i", 0.2858, 0, 0.8556], ["Ir", "4i", 0.1392, 0, 0.4302]], "relaxed_in": "r²SCAN", "starting_structure": "a calculated one from the Alexandria database"}, "values": {"plasma_frequency_eV": 3.25, "rms_fermi_velocity_1e5_m_per_s": 2.54, "resistivity_times_mean_free_path_1e-16_ohm_m2": 13.0, "lowest_plasma_frequency_eV": 2.65, "highest_plasma_frequency_eV": 3.52, "resistivity_times_mean_free_path_along_best_axis_1e-16_ohm_m2": 10.9, "resistivity_times_mean_free_path_along_worst_axis_1e-16_ohm_m2": 19.2}, "ground_state": {"method": "r²SCAN", "program": "dft", "energy_above_hull_meV_per_atom": 40, "magnetic_order": "antiferromagnetic"}, "notes_on_the_results": {"notes": ["The plasma frequency is 3.52 eV at 5° from [10−1], 3.50 along b and 2.65 at 14° from [101], with a root mean square of 3.25. On their own k-mesh, these sums have 0.86 states per eV and atom at the Fermi level.", "The resistivity times λ is 10.9 × 10⁻¹⁶ Ω m² along b, 11.4 at 5° from [10−1] and 19.2 at 14° from [101], with a harmonic mean of 13.0."]}, "run_times": {"this_property": ["r²SCAN single point with band energies, 30 runs (14 atoms, 450 k-points, spin-polarised): from 33 s (bands at 396 k-points) to 3.8 min (bands at 320 k-points) on 16 vCPUs, summing to 41 min.", "BoltzTraP2, band interpolation and Boltzmann transport, 4 runs (14 atoms): from 8 s (22 bands, 112 irreducible k-points) to 34 s (22 bands, 2,269 irreducible k-points) on 4 vCPUs (AMD EPYC), summing to 59 s.", "BoltzTraP2, band interpolation and Boltzmann transport (14 atoms, 22 bands, 6,351 irreducible k-points): 2.0 min on 32 vCPUs (AMD EPYC).", "Together these used 12 vCPU-hours."]}}